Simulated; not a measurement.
{"formula": "Hg3(BO3)2", "space_group": "R-3c", "property": "large polarons", "method": {"name": "r²SCAN+rVV10, by Fröhlich's model and Feynman's solution of it, from the band masses, the Born charges and the vibrations at Γ, with the response to a field in r²SCAN", "program": "dft", "known_error": "In our tests on six simple semiconductors and halides, the electrons' coupling lay within 20% of the value that follows from measurements in five (listed by Devreese, arXiv:cond-mat/0004497) and was half of it in CuCl (whose measured phonon we took from memory), and holes, edges of d or f bands and compounds of Pb, Bi or Po weren't tested."}, "notes": ["Spin–orbit coupling is left out. Where an edge is made of the levels of Hg, other than s levels, it can change that carrier's mass severalfold, and the other values change with the mass.", "Masses are in electron masses, at the polar phonons' energy from each band edge, and α is the Fröhlich coupling. The model leaves out short-range forces, which can trap a carrier whatever its α.", "Here k is in the reciprocal vectors of the cell that is given.", "The remaining notes are on the crystal's structure and ground state.", "The gap in r²SCAN+rVV10 is typically 20 to 30% too narrow, by our tests."], "caution": "The crystal's structure or ground state is in some doubt; see the notes after the results.", "values": {"electron_frohlich_coupling": 2.76, "electron_polaron_binding_meV": 118, "electron_polaron_mass_m_e": 2.3, "hole_frohlich_coupling": 4.19, "hole_polaron_binding_meV": 184, "hole_polaron_mass_m_e": null, "mean_longitudinal_polar_phonon_meV": 42}, "structure": {"cell": {"a": 8.983, "c": 12.519}, "sites": [["Hg", "18e", 0.358, 0, 0.25], ["B", "12c", 0, 0, 0.1149], ["O", "36f", 0.0768, 0.1761, 0.3855]], "relaxed_in": "r²SCAN+rVV10", "starting_structure": "a measured one from the Crystallography Open Database"}, "ground_state": {"method": "r²SCAN+rVV10", "program": "dft", "energy_above_hull_meV_per_atom": 0, "magnetic_order": "none"}, "notes_on_the_results": {"notes": ["ε∞ is 4.04 and ε₀ is 7.46, and 1/ε∞ − 1/ε₀, as a mean over directions, is 0.116. The longitudinal polar modes that screen most lie between 18 and 167 meV. One mean stands for them only roughly.", "Electrons, at Γ: the conductivity mass is 1.3, and α uses ⟨√m⟩² = 1.4. Summed over the polar modes, α is 2.76, and with a mean phonon of 41 meV the length √(ħ/2mω) is 8.2 Å. The polaron is bound by 118 meV, and its mass is 2.3.", "Holes, at a point near k = (0.07, 0.3, 0.56): the conductivity mass is 3.0, and α uses ⟨√m⟩² = 3.2. Summed over the polar modes, α is 4.19, and with a mean phonon of 41 meV the length √(ħ/2mω) is 5.4 Å. The polaron is bound by 184 meV, and its mass is 12. With the band's anisotropy, the coupling adds to the polaron's mass, to first order, as α = 5.67 would in a round band. By direction and band, the masses run from about 0.83 to 12 or more, so one mass stands for them only roughly. The polaron's mass counts as no value, since at so strong a coupling it rises steeply with any error in α, and the carrier may trap itself. Another valley at Γ, 0.06 eV further from the gap, is left out.", "Each band within 0.12 eV of an edge is calculated out to 0.4 Å⁻¹ from it, and interpolated smoothly between the calculated directions. The conductivity mass is from the carriers' mean squared speed in those bands, by Boltzmann's weights. Their kT is set to two fifths of the phonons' energy, so that a parabolic band's current would be carried at that energy.", "For the coupling and the range of masses, a band is taken as a parabola in each direction, which understates α and the polaron's mass where it flattens further out. Where it doesn't reach the phonons' energy, the parabola is fitted where it comes nearest to that, and is rough. In the coupling, a split-off band counts by its Boltzmann factor at 300 K, or is left out if it's over 0.04 eV away and flat in some direction. A polaron's mass is the conductivity mass times the factor that Feynman's whole solution gives for the ellipsoid that best fits its band.", "The remaining notes are on the crystal's structure and ground state.", "Learned potentials relaxed some other structures of this formula and put them higher, and DFT didn't calculate them, so one may still be lower."]}, "run_times": {"this_property": ["r²SCAN+rVV10 finite-difference Γ-point phonons with their ground state (22 atoms, 54 k-points): 62 s on 16 vCPUs (AMD EPYC).", "r²SCAN DFPT permittivity and Born charges with their ground state (22 atoms, 54 k-points, further k-points of its own for the field's response): 21 s on 16 vCPUs (AMD EPYC).", "r²SCAN+rVV10 single point with band energies, 2 runs (22 atoms, 32 k-points): 8 s (bands at 56 k-points) and 26 s (bands at 393 k-points) on 16 vCPUs (AMD EPYC).", "r²SCAN+rVV10 single point with band energies, 3 runs (22 atoms, 32 k-points): from 9 s to 11 s (both of those: bands at 3 k-points) on 4 vCPUs (AMD EPYC), summing to 30 s.", "Together these used 33 vCPU-minutes."]}}